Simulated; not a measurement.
{"formula": "Ag2BiScSe4", "space_group": "P2/m", "property": "Seebeck coefficient against doping and temperature", "of": {"carriers": "electrons"}, "method": {"name": "Boltzmann equation at a constant relaxation time, on HSE06's bands with spin–orbit coupling, as our own script fitted them to its levels and r²SCAN's", "program": "The DFT code and BoltzTraP2 26.3.1", "known_error": "In our tests on 16 doped crystals with gaps under 1 eV in r²SCAN, it missed 66 measured coefficients by 20 μV/K in the median, and nine in ten by under 70."}, "notes": ["BoltzTraP2 interpolated the bands from 647 k-points that symmetry leaves distinct, and misses further points near the edges by about 1 meV.", "Each mass is that of one parabolic band with as many electrons and the same conductivity or Seebeck coefficient. Those are of the electrons alone, and count the undoped crystal's own among them.", "The values without an axis are for grains of all orientations side by side. In so low a symmetry the axes are the conductivity's principal ones, which are found anew at each doping and temperature.", "While one sign of carrier conducts, the coefficient depends on how the relaxation time changes with energy, and not on its length. The second set of values has scattering in proportion to the density of states, which in doped crystals missed measurements by more, nearly always falling short, and sometimes had the wrong sign.", "The highest power factor is sought among the dopings of 10¹⁷ to 10²¹ per cm³ that give the coefficient the carriers' own sign, and leave the Fermi level within 0.5 eV of the gap.", "Doping only moves the Fermi level in the static crystal's bands, which is crude at 10²¹ per cm³. Phonon drag and polarons are left out, and whether the crystal can be so doped or so heated isn't calculated.", "The remaining notes are on the crystal's structure and ground state.", "r²SCAN puts Cu's and Ag's filled d levels too high, so such a compound's gap is typically 0.6 to 1.1 eV too narrow, and can close.", "With spin–orbit coupling a gap in r²SCAN is usually too narrow, so it needn't be nearer the real one than the gap without."], "caution": "Some of these results are doubtful; see the notes after them.", "values": {"net_doping_per_cm3": [1e+18, 1e+19, 1e+20, 1e+21], "seebeck_coefficient_microvolt_per_K": {"300 K": [-342, -197, -136, -41], "600 K": [-562, -374, -217, -78], "900 K": [-380, -452, -271, -106]}, "seebeck_coefficient_with_scattering_by_density_of_states_microvolt_per_K": {"300 K": [-246, -73, 4, -8], "600 K": [-379, -190, -50, -21], "900 K": [-134, -276, -114, -32]}, "seebeck_coefficient_by_axis_microvolt_per_K": {"best conducting": {"300 K": [-336, -187, -130, -44], "600 K": [-548, -361, -207, -83], "900 K": [-253, -442, -260, -112]}, "second": {"300 K": [-355, -220, -151, -36], "600 K": [-588, -400, -232, -69], "900 K": [-510, -466, -283, -96]}, "third": {"300 K": [-341, -190, -127, -46], "600 K": [-551, -364, -212, -83], "900 K": [-395, -448, -270, -110]}}, "conductivity_over_relaxation_time_1e18_per_ohm_m_s": {"300 K": [0.12, 1.2, 9.3, 65], "600 K": [0.093, 0.91, 8.2, 60], "900 K": [0.11, 0.74, 7.0, 53]}, "conductivity_over_relaxation_time_by_axis_1e18_per_ohm_m_s": {"best conducting": {"300 K": [0.18, 1.7, 12, 77], "600 K": [0.12, 1.2, 10, 71], "900 K": [0.13, 0.92, 8.5, 63]}, "second": {"300 K": [0.098, 0.95, 9.4, 77], "600 K": [0.09, 0.9, 8.7, 69], "900 K": [0.12, 0.8, 7.7, 60]}, "third": {"300 K": [0.093, 0.86, 6.3, 42], "600 K": [0.065, 0.63, 5.5, 39], "900 K": [0.075, 0.5, 4.6, 35]}}, "undoped_seebeck_coefficient_microvolt_per_K": {"600 K": 62, "900 K": 72}, "undoped_seebeck_coefficient_with_scattering_by_density_of_states_microvolt_per_K": {"600 K": 194, "900 K": 221}, "undoped_seebeck_coefficient_by_axis_microvolt_per_K": {"best conducting": {"600 K": 374, "900 K": 249}, "second": {"600 K": -447, "900 K": -216}, "third": {"600 K": -127, "900 K": -13}}, "undoped_conductivity_over_relaxation_time_1e18_per_ohm_m_s": {"600 K": 0.0037, "900 K": 0.088}, "undoped_conductivity_over_relaxation_time_by_axis_1e18_per_ohm_m_s": {"best conducting": {"600 K": 0.006, "900 K": 0.14}, "second": {"600 K": 0.0029, "900 K": 0.07}, "third": {"600 K": 0.0022, "900 K": 0.055}}, "undoped_carriers_of_each_sign_per_cm3": {"600 K": 1.7e+16, "900 K": 4.9e+17}, "fermi_level_above_the_conduction_band_bottom_eV": {"300 K": [-0.03, 0.05, 0.15, 0.33], "600 K": [-0.15, -0.03, 0.11, 0.32], "900 K": [-0.31, -0.15, 0.04, 0.29]}, "conductivity_mass_in_electron_masses": {"300 K": [0.23, 0.24, 0.3, 0.43], "600 K": [0.3, 0.31, 0.34, 0.47], "900 K": [0.38, 0.38, 0.4, 0.53]}, "seebeck_mass_in_electron_masses": {"300 K": [0.31, 0.43, 1.1, 1.4], "600 K": [0.85, 0.92, 1.2, 1.3], "900 K": [1.1, 1.2, 1.2, 1.3]}, "highest_power_factor_over_relaxation_time_1e10_W_per_m_K2_s": {"300 K": 19, "600 K": 49, "900 K": 71}, "doping_at_that_power_factor_per_cm3": {"300 K": 2e+20, "600 K": 3e+20, "900 K": 4e+20}, "seebeck_coefficient_at_that_power_factor_microvolt_per_K": {"300 K": -103, "600 K": -142, "900 K": -164}, "gap_of_these_bands_eV": 0.7}, "structure": {"cell": {"a": 6.968, "b": 4.046, "c": 7.096, "beta": 109.87}, "sites": [["Ag", "1a", 0, 0, 0], ["Ag", "1f", 0, 0.5, 0.5], ["Bi", "1e", 0.5, 0.5, 0], ["Sc", "1g", 0.5, 0, 0.5], ["Se", "2m", 0.2508, 0, 0.7313], ["Se", "2n", 0.2623, 0.5, 0.267]], "relaxed_in": "r²SCAN", "starting_structure": "a calculated one from the Alexandria database"}, "ground_state": {"method": "r²SCAN", "program": "dft", "energy_above_hull_meV_per_atom": 35, "magnetic_order": "none"}, "notes_on_the_results": {"notes": ["The bands are r²SCAN's, corrected by a fit to HSE06's own levels at 42 k-points. Near the edges the fit misses a point that is left out of it by about 6 meV, on average.", "The bands have a gap of 0.70 eV, against a gap of 0.47 eV in r²SCAN with spin–orbit coupling. HSE06 was made self-consistent on a thin k-mesh, which can widen a narrow gap by about 0.05 eV.", "Within 0.3 eV of their bottom, the conduction bands have minima at the zone-boundary point k = (0, 0, 0.5) (one valley), at the zone-boundary point k = (0.5, 0.5, 0) (one valley, 0.11 eV higher), at a point near k = (0.22, 0.21, −0.23) (4 valleys, 0.12 eV higher), at the zone-boundary point k = (0.5, 0, 0) (one valley, 0.13 eV higher) and further off at other points. Here k is in the reciprocal axes of the conventional cell. Valleys with a barrier of under 15 meV between them count as one.", "The undoped crystal's own electrons and holes change the coefficient by 10 μV/K or more up to 10¹⁸ per cm³ at 900 K, and the second set's often at heavier doping and lower temperature too. Those values hang on the gap, and on giving electrons and holes the same relaxation time.", "The undoped values hang on the gap, and the coefficient above all on the assumption that electrons and holes have the same relaxation time. At 600 K they hold only for a perfect crystal, since a real one's defects can outnumber so few carriers. At 300 K the gap is too wide for the sums to give them."]}, "run_times": {"this_property": ["r²SCAN+SOC single point with band energies, 11 runs (8 atoms, 96 k-points): from 9 s (bands at 10 k-points) to 80 s (bands at 99 k-points) on 16 vCPUs, summing to 5.3 min.", "Gaussian-process model of a hybrid's correction to the bands, 3 runs: 2 s each on 4 vCPUs (AMD EPYC), summing to 6 s.", "HSE06+SOC single point with band energies, 2 runs (8 atoms, 16 k-points, light settings): 61 s (bands at 18 k-points) and 2.5 min (bands at 14 k-points) on 16 vCPUs.", "BoltzTraP2, band interpolation and Boltzmann transport (8 atoms, 4 bands, 647 irreducible k-points): 39 s on 4 vCPUs (AMD EPYC).", "BoltzTraP2, band interpolation and search for valleys (8 atoms, 4 bands, 647 irreducible k-points): 32 s on 4 vCPUs (AMD EPYC).", "Together these used 2.5 vCPU-hours."]}}